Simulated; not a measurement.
{"material": "amorphous SiO₂/largely crystalline HfO₂ with an oxide layer of 75% Lu and 25% Gd", "family": "dipole layers between amorphous silica and largely crystalline hafnia", "design": {"dopant": "Lu", "codopant": "Gd", "share": 25}, "added_cations_1e14_per_cm2": {"Gd": 1.81, "Lu": 5.44}, "method": "Learned potentials made this structure. NEP89 quenched the two films, and PET-MAD relaxed them, and then, with every mass set to 25 u, melted the middle of the stack at 5000 K, held it at 3200 K for 4.5 ps, cooled it to 1400 K in 9 ps and then to 100 K, and relaxed it. r²SCAN in VASP at 420 eV (PAW, Γ point, dipole correction) then relaxed it for up to 12 steps, towards 0.12 eV/Å. Atoms tagged 0 stayed where the potentials put them, and those tagged 2 moved as one body. A threshold shift is the vacuum step of a blank, which is the same stack with a layer of HfO₂, less this stack's. The learned potential is poor for open 4f shells, so it melted Y in place of Gd, and only the DFT relaxation tells the two apart. There Gd is trivalent, with its 4f electrons held in the core, so their levels are left out of the gap. Our DFT code has no PAW file of Eu, Gd or Yb with 4f in the core, so VASP calculated these cells. The undoped ones are our DFT code's.", "check_against_measurements": "This method missed its check: for six elements, differences between mean shifts were 0.32 V off, where 0.25 was allowed and predicting no change gives 0.44. That supports a large change's direction, and not its size. The other quantities are unchecked. Measured with Gd alone, in other stacks: about −0.35 V from a cap of unknown dose, though +0.11 V without the gate's silicon overlayer (Caraveo-Frescas et al., Applied Physics Letters, 2012). No measured shift was compared for Lu.", "limits": "There is no silicon channel, gate metal or fixed charge, and the layer was put at the interface by hand. The potentials have no explicit long-range electrostatics. PET-MAD's energies favour large dipoles more than r²SCAN's do, so it probably exaggerates differences between layers. The slab's free faces can set its gap. The melt's height is fixed by an assumed volume for each oxide, which the added thickness mostly repeats.", "note": "This is one small glass. Its step scatters from glass to glass by 0.6 to 1.2 V, depending on the layer, so only the mean of many is a prediction. A state's shares are of its weight inside VASP's PAW spheres, and another division would give other shares.", "zero_of_the_shifts": "The blank only adds HfO₂ to HfO₂, which should shift nothing, yet its vacuum step lies 0.26 ± 0.05 V from that of the stack with no layer, for an unknown cause. So the zero of these shifts is unsure by about that much, and those from the blank were mostly more negative than the measured ones.", "threshold_shift_of_all_cells_V": {"mean": -0.373, "standard_error": 0.072, "cells": 128, "mean_from_the_stack_with_no_layer": -0.108}, "r2SCAN": {"vacuum_step_hafnia_less_silica_eV": -0.261, "slab_gap_eV": 4.279, "highest_filled_state_shares": {"Si": 0.0, "O": 0.94, "Hf": 0.06, "Gd": 0.0, "Lu": 0.0}, "lowest_empty_state_shares": {"Si": 0.03, "O": 0.17, "Hf": 0.63, "Gd": 0.12, "Lu": 0.04}, "threshold_shift_V": -1.144, "largest_force_left_eV_per_angstrom": 0.214, "dopants": {"Gd": {"effective_coordination_number": 5.66, "oxygen_bond_angstrom": 2.313, "share_of_its_oxygens_on_Si": 0.42, "share_of_its_oxygens_on_Hf": 0.58}, "Lu": {"effective_coordination_number": 5.36, "oxygen_bond_angstrom": 2.212, "share_of_its_oxygens_on_Si": 0.36, "share_of_its_oxygens_on_Hf": 0.64}}, "Si_O_Si_bridges": 43, "oxygens_on_one_Si": 10, "O_O_bonds": 0}, "structure_from_the_learned_potentials": {"cell_angstrom": [10.5, 10.5, 29.0], "elements": "Si O Si O O Si Si O Si O O O O Si O Si O O O O Si O Si O O Si Si Si O O O O Si O O Si O O O Si O O O Si O Si O O O O O O O Si Si O O O O O O O Si Si Si O Si O O Si O O O Hf O O O Hf Hf O Hf O O O O O O O O O O Hf O O O Hf O O O Hf O O O O O Hf O O O Hf O Hf O Hf Hf O Hf O O O O O Hf Hf O Hf Hf O O O Hf O Hf Hf O O Hf O O O Hf O Hf Hf Gd O O O O Gd O O Lu Lu O O O Lu Lu O Lu O O Lu", "tags": "00001100011011111111101000011110101011010100110101001100111000000000110012211121221212212221111111212211222122122122121112221111221221122122211111111111111111111111", "positions_angstrom": [[4.75, 7.036, 8.761], [2.42, 5.132, 6.015], [0.911, 1.338, 6.28], [9.968, 1.146, 5.511], [8.532, 0.52, 12.186], [7.222, 5.588, 9.471], [4.015, 5.354, 6.392], [6.361, 6.863, 8.971], [9.177, 10.267, 5.944], [10.116, 7.883, 9.881], [6.307, 9.963, 12.58], [8.077, 5.046, 8.113], [3.924, 3.002, 14.705], [3.74, 1.224, 10.652], [6.141, 4.586, 10.306], [8.83, 7.744, 10.888], [3.446, 4.525, 10.193], [2.081, 3.534, 12.947], [4.303, 1.003, 9.162], [2.021, 8.8, 9.717], [1.982, 4.735, 9.497], [4.184, 5.686, 8.001], [3.182, 8.672, 10.864], [8.884, 2.545, 8.225], [4.571, 6.675, 5.604], [6.017, 2.934, 6.367], [1.333, 4.062, 6.608], [7.228, 10.323, 11.31], [2.667, 5.181, 14.814], [8.178, 5.47, 17.443], [2.816, 8.113, 12.345], [9.097, 10.41, 7.584], [1.353, 2.926, 11.65], [2.568, 8.235, 5.623], [3.761, 10.192, 11.256], [8.727, 3.839, 7.252], [7.805, 8.99, 10.565], [6.76, 0.847, 10.092], [7.56, 3.459, 6.163], [7.898, 4.363, 15.007], [10.188, 4.301, 6.615], [4.693, 2.437, 11.276], [1.618, 2.688, 5.774], [0.97, 7.788, 8.976], [1.577, 6.272, 9.175], [10.06, 0.686, 11.549], [4.386, 8.223, 7.7], [5.705, 1.676, 17.285], [6.209, 0.022, 7.619], [9.769, 0.801, 9.992], [0.701, 8.116, 7.441], [10.209, 9.089, 5.423], [2.233, 1.81, 10.852], [3.396, 4.172, 13.736], [6.171, 10.5, 5.989], [0.667, 1.459, 7.879], [8.229, 6.249, 10.558], [4.472, 4.67, 12.59], [4.22, 7.579, 10.199], [5.818, 1.536, 5.528], [7.659, 10.104, 5.413], [1.819, 3.884, 8.13], [4.148, 8.184, 6.078], [5.887, 1.155, 8.729], [1.2, 8.951, 6.137], [4.926, 4.071, 5.975], [9.696, 1.158, 8.469], [5.078, 9.391, 5.488], [0.948, 4.097, 10.603], [4.752, 4.08, 11.067], [1.77, 10.483, 6.149], [5.759, 2.565, 7.938], [0.447, 5.198, 17.04], [4.335, 2.4, 23.162], [0.335, 9.404, 21.574], [6.763, 4.18, 19.917], [9.936, 10.131, 17.705], [5.451, 9.188, 19.577], [7.001, 7.65, 22.059], [2.186, 9.517, 14.689], [4.338, 5.899, 23.161], [3.192, 0.651, 23.584], [9.824, 9.878, 14.515], [5.634, 7.649, 23.532], [6.082, 7.804, 14.278], [0.337, 5.902, 21.574], [5.586, 9.403, 21.576], [5.784, 9.449, 17.61], [0.382, 4.15, 23.529], [8.111, 2.4, 21.771], [8.114, 5.901, 21.769], [9.523, 6.716, 16.435], [2.688, 5.949, 18.219], [8.89, 3.332, 15.931], [4.66, 0.198, 15.255], [4.24, 5.745, 19.449], [9.459, 4.916, 19.491], [0.686, 2.772, 18.078], [8.442, 4.151, 23.582], [0.758, 5.926, 19.266], [5.583, 2.402, 21.575], [3.193, 7.651, 23.583], [4.216, 7.694, 19.778], [1.513, 7.685, 19.976], [0.332, 2.399, 21.571], [9.587, 2.399, 23.158], [3.191, 4.151, 23.587], [10.166, 7.453, 18.311], [5.633, 4.15, 23.531], [9.59, 9.4, 23.162], [4.296, 0.564, 19.249], [9.586, 5.899, 23.159], [0.385, 0.652, 23.531], [9.374, 3.596, 17.932], [1.75, 4.151, 22.058], [2.863, 9.402, 21.772], [0.741, 10.106, 15.939], [5.586, 5.9, 21.574], [7.047, 7.756, 19.914], [6.822, 0.46, 19.833], [7.983, 2.263, 18.373], [8.444, 0.652, 23.586], [4.337, 9.401, 23.16], [7.0, 0.651, 22.06], [7.472, 3.124, 13.99], [0.772, 9.383, 19.108], [7.577, 5.89, 19.284], [7.884, 7.967, 16.165], [2.86, 2.402, 21.773], [2.864, 5.9, 21.772], [5.939, 2.286, 19.287], [5.633, 0.652, 23.533], [1.75, 0.65, 22.057], [4.087, 0.199, 17.209], [4.218, 3.479, 19.269], [8.112, 9.401, 21.778], [1.752, 7.651, 22.058], [1.57, 0.604, 19.888], [8.443, 7.648, 23.585], [0.384, 7.652, 23.53], [6.999, 4.151, 22.058], [2.926, 1.883, 17.303], [6.106, 6.875, 16.071], [2.393, 2.375, 19.245], [0.75, 8.473, 13.257], [5.714, 6.082, 18.16], [7.583, 0.554, 15.377], [10.494, 2.158, 12.199], [9.163, 7.906, 12.477], [1.725, 3.228, 16.089], [6.431, 4.949, 15.48], [0.597, 10.089, 11.929], [4.258, 8.984, 14.035], [7.791, 9.038, 14.087], [8.88, 5.625, 14.765], [1.797, 4.223, 19.98], [0.558, 1.555, 15.418], [7.713, 0.22, 17.563], [5.792, 2.022, 15.151], [0.544, 7.708, 15.54], [2.342, 6.731, 16.268], [2.122, 9.552, 17.563], [4.193, 7.592, 15.891], [9.124, 1.642, 14.389]]}, "structure_after_r2SCAN": {"cell_angstrom": [10.5, 10.5, 29.0], "elements": "Si O Si O O Si Si O Si O O O O Si O Si O O O O Si O Si O O Si Si Si O O O O Si O O Si O O O Si O O O Si O Si O O O O O O O Si Si O O O O O O O Si Si Si O Si O O Si O O O Hf O O O Hf Hf O Hf O O O O O O O O O O Hf O O O Hf O O O Hf O O O O O Hf O O O Hf O Hf O Hf Hf O Hf O O O O O Hf Hf O Hf Hf O O O Hf O Hf Hf O O Hf O O O Hf O Hf Hf Gd O O O O Gd O O Lu Lu O O O Lu Lu O Lu O O Lu", "tags": "00001100011011111111101000011110101011010100110101001100111000000000110012211121221212212221111111212211222122122122121112221111221221122122211111111111111111111111", "positions_angstrom": [[4.75, 7.036, 8.761], [2.42, 5.132, 6.015], [0.911, 1.338, 6.28], [9.968, 1.146, 5.511], [8.618, 0.426, 12.105], [7.226, 5.58, 9.448], [4.015, 5.354, 6.392], [6.361, 6.863, 8.971], [9.177, 10.267, 5.944], [10.126, 7.871, 9.861], [6.328, 9.995, 12.429], [8.077, 5.046, 8.113], [4.064, 3.137, 14.628], [3.77, 1.209, 10.672], [6.176, 4.541, 10.226], [8.808, 7.743, 10.82], [3.481, 4.471, 10.135], [2.152, 3.549, 12.97], [4.32, 0.963, 9.179], [2.043, 8.821, 9.636], [2.001, 4.728, 9.502], [4.184, 5.686, 8.001], [3.174, 8.671, 10.797], [8.884, 2.545, 8.225], [4.571, 6.675, 5.604], [6.017, 2.934, 6.367], [1.333, 4.062, 6.608], [7.289, 10.329, 11.201], [2.827, 5.412, 14.613], [8.253, 5.273, 17.04], [2.831, 8.021, 12.226], [9.097, 10.41, 7.584], [1.404, 2.928, 11.684], [2.568, 8.235, 5.623], [3.771, 10.164, 11.265], [8.727, 3.839, 7.252], [7.812, 8.989, 10.426], [6.839, 0.898, 10.03], [7.56, 3.459, 6.163], [7.923, 4.348, 14.606], [10.188, 4.301, 6.615], [4.753, 2.412, 11.258], [1.618, 2.688, 5.774], [0.97, 7.788, 8.976], [1.594, 6.275, 9.197], [10.169, 0.619, 11.503], [4.386, 8.223, 7.7], [5.659, 1.449, 16.887], [6.209, 0.022, 7.619], [9.815, 0.78, 9.97], [0.701, 8.116, 7.441], [10.209, 9.089, 5.423], [2.283, 1.82, 10.873], [3.516, 4.307, 13.656], [6.171, 10.5, 5.989], [0.667, 1.459, 7.879], [8.233, 6.243, 10.525], [4.556, 4.723, 12.465], [4.234, 7.587, 10.177], [5.818, 1.536, 5.528], [7.659, 10.104, 5.413], [1.819, 3.884, 8.13], [4.148, 8.184, 6.078], [5.887, 1.155, 8.729], [1.2, 8.951, 6.137], [4.926, 4.071, 5.975], [9.696, 1.158, 8.469], [5.078, 9.391, 5.488], [0.992, 4.099, 10.633], [4.805, 4.053, 10.996], [1.77, 10.483, 6.149], [5.759, 2.565, 7.938], [0.421, 4.978, 16.733], [4.399, 2.125, 22.651], [0.399, 9.129, 21.062], [6.788, 3.926, 19.426], [10.001, 9.983, 17.371], [5.487, 8.929, 19.084], [7.065, 7.375, 21.548], [2.289, 9.471, 14.525], [4.401, 5.624, 22.65], [3.256, 0.376, 23.072], [9.936, 9.852, 14.354], [5.698, 7.374, 23.02], [6.163, 7.832, 13.981], [0.401, 5.627, 21.062], [5.649, 9.128, 21.064], [5.969, 9.175, 17.136], [0.446, 3.875, 23.017], [8.175, 2.125, 21.259], [8.177, 5.626, 21.257], [9.599, 6.53, 16.081], [2.757, 5.679, 17.745], [8.861, 3.27, 15.552], [4.74, 0.186, 14.792], [4.299, 5.469, 18.962], [9.485, 4.634, 19.086], [0.72, 2.555, 17.701], [8.505, 3.876, 23.07], [0.795, 5.628, 18.827], [5.646, 2.127, 21.064], [3.257, 7.376, 23.072], [4.286, 7.417, 19.266], [1.602, 7.376, 19.499], [0.396, 2.124, 21.06], [9.65, 2.124, 22.647], [3.254, 3.876, 23.075], [10.142, 7.226, 17.997], [5.696, 3.874, 23.02], [9.653, 9.125, 22.65], [4.344, 0.179, 18.739], [9.65, 5.624, 22.647], [0.449, 0.377, 23.019], [9.411, 3.379, 17.512], [1.814, 3.876, 21.546], [2.927, 9.126, 21.26], [0.856, 10.2, 15.714], [5.649, 5.625, 21.063], [7.113, 7.51, 19.439], [6.885, 0.21, 19.348], [8.0, 2.045, 17.902], [8.507, 0.378, 23.075], [4.401, 9.126, 22.649], [7.064, 0.376, 21.549], [7.468, 3.073, 13.636], [0.764, 9.066, 18.745], [7.637, 5.649, 18.853], [8.009, 7.862, 15.833], [2.924, 2.126, 21.262], [2.928, 5.625, 21.26], [5.993, 2.055, 18.824], [5.697, 0.377, 23.022], [1.813, 0.375, 21.545], [4.163, -0.106, 16.713], [4.237, 3.167, 18.739], [8.176, 9.126, 21.266], [1.816, 7.376, 21.546], [1.631, 0.31, 19.426], [8.507, 7.373, 23.074], [0.448, 7.377, 23.018], [7.063, 3.876, 21.546], [2.81, 1.418, 16.845], [6.167, 6.953, 15.782], [2.407, 2.069, 18.795], [0.781, 8.328, 13.153], [5.777, 5.862, 17.71], [7.651, 0.494, 15.104], [10.546, 2.11, 12.166], [9.128, 7.943, 12.391], [1.853, 3.234, 15.794], [6.523, 5.075, 15.058], [0.732, 10.04, 11.828], [4.364, 8.97, 13.679], [7.88, 9.059, 13.926], [9.024, 5.514, 14.363], [1.864, 3.959, 19.5], [0.59, 1.601, 15.092], [7.829, -0.008, 17.234], [5.863, 1.929, 14.841], [0.593, 7.572, 15.277], [2.479, 7.017, 16.118], [2.122, 9.13, 17.208], [4.291, 7.835, 15.634], [9.163, 1.633, 14.157]]}, "run_times": ["melt and quench of 2 cells with the learned potential PET-MAD, 64 runs (164 atoms): 4,223 to 5,994 s each on 4 vCPUs (AMD EPYC).", "r²SCAN relaxation in VASP, 128 runs (164 atoms): 2,207 to 19,687 s each on 16 vCPUs (AMD EPYC, Intel Xeon).", "HSE06 single point in VASP, 4 runs (164 atoms): 1,446 to 2,193 s each on 16 vCPUs (AMD EPYC)."]}